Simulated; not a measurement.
{"material": "amorphous Hf₀.₈Sr₀.₂O₁.₁N₀.₄₇ on GaN", "family": "amorphous insulators on GaN and silicon carbide", "design": {"channel": "GaN", "host": "Hf", "guest": "Sr", "share": 0.2, "nitrogen": 0.3}, "what": "one periodic stack of amorphous Hf₀.₈Sr₀.₂O₁.₁N₀.₄₇ and GaN(0001), with two interfaces", "formula": "Ga120Hf34Sr8H18N142O52", "method": "Quenched from the melt with the learned potential PET-MAD, and partly relaxed in r²SCAN with the channel's inner planes held. The barriers use this stack's line-up, HSE06 edges for the channel, and dielectric-dependent PBE0 edges for the vibrating glass. The channel is two mirrored halves, whose backs are capped with hydrogen and face each other across a gap.", "check_against_measurements": {"summary": "Barriers for holes were compared with 18 photoemission values from three groups, mostly of simple oxides on GaN. A change of insulator within one group's values was 0.63 eV off, against 1.03 eV for predicting no change, but among the metal oxides alone it was hardly better than predicting no change. Barriers for electrons failed the same check (1.6 eV off, no better than no change), and oxynitrides, the interface's own dipole and the other properties are unchecked.", "properties": {"barrier for holes": {"bar": "missed, with an error in a change of 0.63 eV, where 0.5 was allowed and predicting no change gives 1.03", "least_change_taken_as_resolved": "0.65 eV"}}, "failed": {"barrier for electrons": "an error in a change of 1.63 eV, against a bar of 0.50 and 1.60 for predicting no change"}}, "known_limit": "Against 12 measured cases on GaN and SiC, ten of this method's conduction edges were within about 0.8 eV, as often high as low. MgO's was about 3 eV too low, and that of an oxide of Al and Ti 1.5 eV too high. So a change in the barrier for electrons between insulators was no better than predicting none.", "caveats": ["By our own rule, a cell is partly crystallised if its cations' strongest Bragg peak is over half a perfect crystal's. Glassy ones have 0.15 to 0.4 of it, and some lie between.", "The hybrid's gaps of these glasses can miss those of real films by about 2 eV either way. Silica's is 9.9 eV against a measured 8.9 (Afanas'ev and Stesmans, 2000), and MgO's barriers on GaN are 2.3 eV for holes and 0.1 for electrons, against a measured 1.2 and 2.8 (Supardan and colleagues, 2019)."], "against_photoemission": "This very pair wasn't compared. In the check's HfO₂ on GaN, the barrier for holes is 0.31 eV above the median of 2 series of measurements (whose values span 1.3 eV). Nitrogen moves the valence edge, and this design may miss by another amount.", "quench_ps": 13.8, "partly_crystallised": false, "strongest_bragg_peak_of_the_cations": 0.213, "barriers_ev": {"electrons": 2.055, "holes": -0.808}, "r2scan_gap_at_one_k_point_ev": 0.835, "largest_force_left_ev_angstrom": 0.092, "structure_from_learned_potential": {"lattice_angstrom": [[9.567, 5.524, 0.0], [-9.567, 5.524, 0.0], [0.0, 0.0, 46.453]], "sites_fractional": [["Ga", 0.993, 0.497, 0.6076], ["Ga", 0.1585, 0.8323, 0.6049], ["Ga", 0.9873, 0.9963, 0.604], ["Ga", 0.1644, 0.3265, 0.6111], ["Ga", 0.3269, 0.6638, 0.6026], ["Ga", 0.3247, 0.162, 0.5969], ["Ga", 0.495, 0.4978, 0.5957], ["Ga", 0.6567, 0.8285, 0.602], ["Ga", 0.4945, 0.9983, 0.6025], ["Ga", 0.6658, 0.3335, 0.6046], ["Ga", 0.8322, 0.6668, 0.6028], ["Ga", 0.8277, 0.1644, 0.6051], ["N", 0.158, 0.6644, 0.5913], ["N", 0.3253, 0.9963, 0.5891], ["N", 0.1578, 0.1628, 0.5909], ["N", 0.3255, 0.494, 0.591], ["N", 0.4921, 0.8305, 0.5888], ["N", 0.4949, 0.3293, 0.5902], ["N", 0.6635, 0.6633, 0.5893], ["N", 0.8243, 0.9973, 0.5895], ["N", 0.6624, 0.1666, 0.5904], ["N", 0.8307, 0.4988, 0.59], ["N", 0.9965, 0.8352, 0.5899], ["N", 0.0005, 0.3324, 0.5934], ["Ga", 0.164, 0.6658, 0.5487], ["Ga", 0.3321, 0.9975, 0.5469], ["Ga", 0.1632, 0.1667, 0.5479], ["Ga", 0.3293, 0.4986, 0.5477], ["Ga", 0.4991, 0.833, 0.5473], ["Ga", 0.5013, 0.3323, 0.5464], ["Ga", 0.6687, 0.6684, 0.5467], ["Ga", 0.8326, 0.0006, 0.5478], ["Ga", 0.6671, 0.1667, 0.5483], ["Ga", 0.8343, 0.4999, 0.5483], ["Ga", 0.0004, 0.8342, 0.548], ["Ga", 0.0004, 0.3338, 0.55], ["N", 0.0, 0.5, 0.5343], ["N", 0.1667, 0.8333, 0.5343], ["N", 0.0, 0.0, 0.5343], ["N", 0.1667, 0.3333, 0.5343], ["N", 0.3333, 0.6667, 0.5343], ["N", 0.3333, 0.1667, 0.5343], ["N", 0.5, 0.5, 0.5343], ["N", 0.6667, 0.8333, 0.5343], ["N", 0.5, 0.0, 0.5343], ["N", 0.6667, 0.3333, 0.5343], ["N", 0.8333, 0.6667, 0.5343], ["N", 0.8333, 0.1667, 0.5343], ["Ga", 0.0, 0.5, 0.4922], ["Ga", 0.1667, 0.8333, 0.4922], ["Ga", 0.0, 0.0, 0.4922], ["Ga", 0.1667, 0.3333, 0.4922], ["Ga", 0.3333, 0.6667, 0.4922], ["Ga", 0.3333, 0.1667, 0.4922], ["Ga", 0.5, 0.5, 0.4922], ["Ga", 0.6667, 0.8333, 0.4922], ["Ga", 0.5, 0.0, 0.4922], ["Ga", 0.6667, 0.3333, 0.4922], ["Ga", 0.8333, 0.6667, 0.4922], ["Ga", 0.8333, 0.1667, 0.4922], ["N", 0.1667, 0.6667, 0.4784], ["N", 0.3333, 1.0, 0.4784], ["N", 0.1667, 0.1667, 0.4784], ["N", 0.3333, 0.5, 0.4784], ["N", 0.5, 0.8333, 0.4784], ["N", 0.5, 0.3333, 0.4784], ["N", 0.6667, 0.6667, 0.4784], ["N", 0.8333, 1.0, 0.4784], ["N", 0.6667, 0.1667, 0.4784], ["N", 0.8333, 0.5, 0.4784], ["N", 0.0, 0.8333, 0.4784], ["N", 1.0, 0.3333, 0.4784], ["Ga", 0.1667, 0.6667, 0.4363], ["Ga", 0.3333, 1.0, 0.4363], ["Ga", 0.1667, 0.1667, 0.4363], ["Ga", 0.3333, 0.5, 0.4363], ["Ga", 0.5, 0.8333, 0.4363], ["Ga", 0.5, 0.3333, 0.4363], ["Ga", 0.6667, 0.6667, 0.4363], ["Ga", 0.8333, 1.0, 0.4363], ["Ga", 0.6667, 0.1667, 0.4363], ["Ga", 0.8333, 0.5, 0.4363], ["Ga", 0.0, 0.8333, 0.4363], ["Ga", 1.0, 0.3333, 0.4363], ["N", 0.0, 0.5, 0.4225], ["N", 0.1667, 0.8333, 0.4225], ["N", 0.0, 0.0, 0.4225], ["N", 0.1667, 0.3333, 0.4225], ["N", 0.3333, 0.6667, 0.4225], ["N", 0.3333, 0.1667, 0.4225], ["N", 0.5, 0.5, 0.4225], ["N", 0.6667, 0.8333, 0.4225], ["N", 0.5, 0.0, 0.4225], ["N", 0.6667, 0.3333, 0.4225], ["N", 0.8333, 0.6667, 0.4225], ["N", 0.8333, 0.1667, 0.4225], ["Ga", 0.0, 0.5, 0.3804], ["Ga", 0.1667, 0.8333, 0.3804], ["Ga", 0.0, 0.0, 0.3804], ["Ga", 0.1667, 0.3333, 0.3804], ["Ga", 0.3333, 0.6667, 0.3804], ["Ga", 0.3333, 0.1667, 0.3804], ["Ga", 0.5, 0.5, 0.3804], ["Ga", 0.6667, 0.8333, 0.3804], ["Ga", 0.5, 0.0, 0.3804], ["Ga", 0.6667, 0.3333, 0.3804], ["Ga", 0.8333, 0.6667, 0.3804], ["Ga", 0.8333, 0.1667, 0.3804], ["N", 0.1667, 0.6667, 0.3666], ["N", 0.3333, 1.0, 0.3666], ["N", 0.1667, 0.1667, 0.3666], ["N", 0.3333, 0.5, 0.3666], ["N", 0.5, 0.8333, 0.3666], ["N", 0.5, 0.3333, 0.3666], ["N", 0.6667, 0.6667, 0.3666], ["N", 0.8333, 1.0, 0.3666], ["N", 0.6667, 0.1667, 0.3666], ["N", 0.8333, 0.5, 0.3666], ["N", 0.0, 0.8333, 0.3666], ["N", 1.0, 0.3333, 0.3666], ["H", 0.3333, 1.0, 0.3446], ["H", 0.1667, 0.1667, 0.3446], ["H", 0.3333, 0.5, 0.3446], ["H", 0.5, 0.8333, 0.3446], ["H", 0.6667, 0.6667, 0.3446], ["H", 0.6667, 0.1667, 0.3446], ["H", 0.8333, 0.5, 0.3446], ["H", 0.0, 0.8333, 0.3446], ["H", 1.0, 0.3333, 0.3446], ["Ga", 0.0024, 0.5087, 0.0075], ["Ga", 0.1647, 0.8279, 0.0006], ["Ga", 0.0037, 0.0036, 0.0072], ["Ga", 0.1636, 0.332, 0.9969], ["Ga", 0.3374, 0.6646, 0.0023], ["Ga", 0.3346, 0.1655, 0.001], ["Ga", 0.4958, 0.4945, 0.9986], ["Ga", 0.6642, 0.8385, 0.9964], ["Ga", 0.5021, 0.0065, 0.999], ["Ga", 0.6783, 0.3444, 0.999], ["Ga", 0.8277, 0.6771, 0.9976], ["Ga", 0.8326, 0.1701, 0.0071], ["N", 0.1728, 0.6671, 0.0165], ["N", 0.3313, 0.996, 0.0136], ["N", 0.1684, 0.1707, 0.0147], ["N", 0.3294, 0.4931, 0.0141], ["N", 0.5025, 0.8391, 0.0131], ["N", 0.5047, 0.3328, 0.0133], ["N", 0.6593, 0.6697, 0.0123], ["N", 0.8341, 0.0021, 0.0134], ["N", 0.6688, 0.1732, 0.0147], ["N", 0.8388, 0.5159, 0.0145], ["N", 0.9994, 0.8347, 0.0138], ["N", 0.0002, 0.3377, 0.0137], ["Ga", 0.1692, 0.6682, 0.0578], ["Ga", 0.3334, 0.9994, 0.0557], ["Ga", 0.169, 0.1691, 0.0568], ["Ga", 0.3334, 0.4988, 0.0557], ["Ga", 0.501, 0.8346, 0.0554], ["Ga", 0.5008, 0.334, 0.0554], ["Ga", 0.6649, 0.6667, 0.0548], ["Ga", 0.8314, 0.9979, 0.0572], ["Ga", 0.6646, 0.1675, 0.0568], ["Ga", 0.8319, 0.5019, 0.0567], ["Ga", 0.9996, 0.831, 0.0565], ["Ga", 0.0023, 0.3343, 0.0573], ["N", 0.0, 0.5, 0.0697], ["N", 0.1667, 0.8333, 0.0697], ["N", 0.0, 0.0, 0.0697], ["N", 0.1667, 0.3333, 0.0697], ["N", 0.3333, 0.6667, 0.0697], ["N", 0.3333, 0.1667, 0.0697], ["N", 0.5, 0.5, 0.0697], ["N", 0.6667, 0.8333, 0.0697], ["N", 0.5, 0.0, 0.0697], ["N", 0.6667, 0.3333, 0.0697], ["N", 0.8333, 0.6667, 0.0697], ["N", 0.8333, 0.1667, 0.0697], ["Ga", 0.0, 0.5, 0.1118], ["Ga", 0.1667, 0.8333, 0.1118], ["Ga", 0.0, 0.0, 0.1118], ["Ga", 0.1667, 0.3333, 0.1118], ["Ga", 0.3333, 0.6667, 0.1118], ["Ga", 0.3333, 0.1667, 0.1118], ["Ga", 0.5, 0.5, 0.1118], ["Ga", 0.6667, 0.8333, 0.1118], ["Ga", 0.5, 0.0, 0.1118], ["Ga", 0.6667, 0.3333, 0.1118], ["Ga", 0.8333, 0.6667, 0.1118], ["Ga", 0.8333, 0.1667, 0.1118], ["N", 0.1667, 0.6667, 0.1256], ["N", 0.3333, 1.0, 0.1256], ["N", 0.1667, 0.1667, 0.1256], ["N", 0.3333, 0.5, 0.1256], ["N", 0.5, 0.8333, 0.1256], ["N", 0.5, 0.3333, 0.1256], ["N", 0.6667, 0.6667, 0.1256], ["N", 0.8333, 1.0, 0.1256], ["N", 0.6667, 0.1667, 0.1256], ["N", 0.8333, 0.5, 0.1256], ["N", 0.0, 0.8333, 0.1256], ["N", 1.0, 0.3333, 0.1256], ["Ga", 0.1667, 0.6667, 0.1677], ["Ga", 0.3333, 1.0, 0.1677], ["Ga", 0.1667, 0.1667, 0.1677], ["Ga", 0.3333, 0.5, 0.1677], ["Ga", 0.5, 0.8333, 0.1677], ["Ga", 0.5, 0.3333, 0.1677], ["Ga", 0.6667, 0.6667, 0.1677], ["Ga", 0.8333, 1.0, 0.1677], ["Ga", 0.6667, 0.1667, 0.1677], ["Ga", 0.8333, 0.5, 0.1677], ["Ga", 0.0, 0.8333, 0.1677], ["Ga", 1.0, 0.3333, 0.1677], ["N", 0.0, 0.5, 0.1815], ["N", 0.1667, 0.8333, 0.1815], ["N", 0.0, 0.0, 0.1815], ["N", 0.1667, 0.3333, 0.1815], ["N", 0.3333, 0.6667, 0.1815], ["N", 0.3333, 0.1667, 0.1815], ["N", 0.5, 0.5, 0.1815], ["N", 0.6667, 0.8333, 0.1815], ["N", 0.5, 0.0, 0.1815], ["N", 0.6667, 0.3333, 0.1815], ["N", 0.8333, 0.6667, 0.1815], ["N", 0.8333, 0.1667, 0.1815], ["Ga", 0.0, 0.5, 0.2236], ["Ga", 0.1667, 0.8333, 0.2236], ["Ga", 0.0, 0.0, 0.2236], ["Ga", 0.1667, 0.3333, 0.2236], ["Ga", 0.3333, 0.6667, 0.2236], ["Ga", 0.3333, 0.1667, 0.2236], ["Ga", 0.5, 0.5, 0.2236], ["Ga", 0.6667, 0.8333, 0.2236], ["Ga", 0.5, 0.0, 0.2236], ["Ga", 0.6667, 0.3333, 0.2236], ["Ga", 0.8333, 0.6667, 0.2236], ["Ga", 0.8333, 0.1667, 0.2236], ["N", 0.1667, 0.6667, 0.2374], ["N", 0.3333, 1.0, 0.2374], ["N", 0.1667, 0.1667, 0.2374], ["N", 0.3333, 0.5, 0.2374], ["N", 0.5, 0.8333, 0.2374], ["N", 0.5, 0.3333, 0.2374], ["N", 0.6667, 0.6667, 0.2374], ["N", 0.8333, 1.0, 0.2374], ["N", 0.6667, 0.1667, 0.2374], ["N", 0.8333, 0.5, 0.2374], ["N", 0.0, 0.8333, 0.2374], ["N", 1.0, 0.3333, 0.2374], ["H", 0.3333, 1.0, 0.2594], ["H", 0.1667, 0.1667, 0.2594], ["H", 0.3333, 0.5, 0.2594], ["H", 0.5, 0.8333, 0.2594], ["H", 0.6667, 0.6667, 0.2594], ["H", 0.6667, 0.1667, 0.2594], ["H", 0.8333, 0.5, 0.2594], ["H", 0.0, 0.8333, 0.2594], ["H", 1.0, 0.3333, 0.2594], ["Hf", 0.2395, 0.7244, 0.9352], ["Hf", 0.8109, 0.2399, 0.7972], ["O", 0.1203, 0.7454, 0.9653], ["Hf", 0.0012, 0.8562, 0.6708], ["N", 0.0382, 0.1749, 0.7371], ["Sr", 0.0476, 0.6074, 0.862], ["O", 0.4841, 0.7469, 0.799], ["N", 0.2257, 0.3114, 0.9047], ["Sr", 0.9973, 0.3299, 0.6786], ["Sr", 0.8555, 0.0054, 0.8358], ["O", 0.2604, 0.6921, 0.7601], ["N", 0.5722, 0.7408, 0.7369], ["O", 0.5765, 0.6513, 0.8542], ["O", 0.668, 0.3556, 0.6434], ["O", 0.649, 0.5528, 0.6878], ["O", 0.633, 0.8038, 0.6409], ["Hf", 0.794, 0.8354, 0.9269], ["O", 0.1816, 0.0604, 0.7824], ["O", 0.7487, 0.0107, 0.7851], ["O", 0.3548, 0.393, 0.7059], ["Hf", 0.8573, 0.6402, 0.799], ["O", 0.1496, 0.8025, 0.9074], ["O", 0.1726, 0.8693, 0.8578], ["N", 0.65, 0.6101, 0.7967], ["Hf", 0.0376, 0.3223, 0.9132], ["O", 0.7944, 0.2341, 0.7524], ["O", 0.5218, 0.2164, 0.7944], ["O", 0.8179, 0.5649, 0.8398], ["O", 0.1936, 0.9044, 0.7428], ["N", 0.8479, 0.733, 0.8943], ["Hf", 0.5008, 0.0697, 0.8283], ["O", 0.4234, 0.2147, 0.6808], ["Hf", 0.6665, 0.7942, 0.7749], ["Sr", 0.5313, 0.2741, 0.934], ["Hf", 0.1063, 0.702, 0.7286], ["N", 0.1307, 0.5265, 0.9212], ["N", 0.447, 0.8922, 0.8538], ["O", 0.7833, 0.4381, 0.8898], ["O", 0.2684, 0.0848, 0.903], ["N", 0.6628, 0.4882, 0.7432], ["Hf", 0.3241, 0.815, 0.6624], ["O", 0.5382, 0.0523, 0.9613], ["O", 0.1596, 0.8427, 0.6458], ["O", 0.731, 0.3872, 0.9622], ["O", 0.3104, 0.1425, 0.9624], ["Sr", 0.1784, 0.4066, 0.7575], ["N", 0.1366, 0.3005, 0.9575], ["Hf", 0.1266, 0.3666, 0.838], ["O", 0.4602, 0.6164, 0.9076], ["Hf", 0.3684, 0.0569, 0.7641], ["O", 0.8154, 0.7176, 0.9596], ["N", 0.0033, 0.2817, 0.8044], ["O", 0.5204, 0.8767, 0.6857], ["O", 0.8513, 0.6808, 0.6421], ["Hf", 0.6258, 0.0091, 0.9278], ["O", 0.7929, 0.0871, 0.6992], ["O", 0.0179, 0.4852, 0.7301], ["Hf", 0.8343, 0.0745, 0.7404], ["Hf", 0.2435, 0.217, 0.6816], ["Hf", 0.136, 0.9316, 0.8182], ["O", 0.4635, 0.4616, 0.9597], ["O", 0.4903, 0.001, 0.7425], ["Hf", 0.8242, 0.4291, 0.7426], ["O", 0.3781, 0.43, 0.7856], ["O", 0.4584, 0.9887, 0.6406], ["N", 0.1886, 0.305, 0.6501], ["N", 0.861, 0.8784, 0.7497], ["N", 0.4234, 0.8519, 0.9135], ["N", 0.9863, 0.336, 0.8707], ["O", 0.0861, 0.0444, 0.8542], ["O", 0.7344, 0.3644, 0.7016], ["O", 0.4198, 0.2458, 0.7454], ["Hf", 0.4404, 0.8168, 0.7267], ["O", 0.814, 0.8345, 0.6896], ["Hf", 0.5276, 0.3718, 0.7096], ["Sr", 0.6086, 0.143, 0.6759], ["O", 0.4018, 0.1298, 0.8541], ["Hf", 0.2832, 0.738, 0.8018], ["Hf", 0.3319, 0.4923, 0.9362], ["O", 0.5709, 0.1236, 0.8988], ["Hf", 0.0551, 0.9101, 0.8888], ["N", 0.3346, 0.9425, 0.8016], ["Hf", 0.5366, 0.3964, 0.7777], ["Hf", 0.3312, 0.2562, 0.8733], ["Hf", 0.7685, 0.2578, 0.8785], ["Hf", 0.7826, 0.6945, 0.7227], ["O", 0.0806, 0.7163, 0.8097], ["N", 0.2592, 0.7268, 0.7016], ["N", 0.9919, 0.992, 0.9241], ["Hf", 0.0718, 0.0105, 0.7424], ["O", 0.8086, 0.1405, 0.6446], ["O", 0.9645, 0.4895, 0.6477], ["N", 0.697, 0.9099, 0.8975], ["O", 0.9242, 0.6509, 0.756], ["O", 0.8224, 0.2028, 0.919], ["Sr", 0.8993, 0.5794, 0.9342], ["Hf", 0.8119, 0.5165, 0.6668], ["Hf", 0.5135, 0.7763, 0.8807], ["O", 0.9479, 0.9752, 0.6435], ["O", 0.3185, 0.6595, 0.6421], ["Hf", 0.3585, 0.9556, 0.8849], ["O", 0.311, 0.3616, 0.8407], ["N", 0.1158, 0.0196, 0.6974], ["Hf", 0.1755, 0.1554, 0.9363], ["N", 0.2477, 0.5712, 0.8296], ["O", 0.3381, 0.6497, 0.9628], ["N", 0.7146, 0.1742, 0.8371], ["O", 0.6888, 0.8959, 0.958], ["O", 0.9288, 0.8423, 0.8125], ["Hf", 0.7714, 0.9578, 0.665], ["Sr", 0.4692, 0.6145, 0.6749], ["Hf", 0.7009, 0.566, 0.871], ["O", 0.5197, 0.3921, 0.886], ["O", 0.8085, 0.4248, 0.7885], ["N", 0.9443, 0.6831, 0.6994], ["Hf", 0.4444, 0.5678, 0.819]]}, "structure_after_r2scan": {"lattice_angstrom": [[9.567, 5.524, 0.0], [-9.567, 5.524, 0.0], [0.0, 0.0, 46.453]], "sites_fractional": [["Ga", 0.9941, 0.4965, 0.6071], ["Ga", 0.1595, 0.8308, 0.6043], ["Ga", 0.9876, 0.9953, 0.6048], ["Ga", 0.1643, 0.3247, 0.6124], ["Ga", 0.3285, 0.6641, 0.6022], ["Ga", 0.3259, 0.1619, 0.5986], ["Ga", 0.4967, 0.4979, 0.5967], ["Ga", 0.6593, 0.8286, 0.6022], ["Ga", 0.4978, 0.0008, 0.6034], ["Ga", 0.6671, 0.3333, 0.6054], ["Ga", 0.8339, 0.6663, 0.6029], ["Ga", 0.8278, 0.1624, 0.606], ["N", 0.1592, 0.6634, 0.5906], ["N", 0.3277, 0.9971, 0.5894], ["N", 0.1591, 0.1624, 0.5913], ["N", 0.3268, 0.4935, 0.591], ["N", 0.4942, 0.8324, 0.5889], ["N", 0.4959, 0.329, 0.5902], ["N", 0.6649, 0.6627, 0.5889], ["N", 0.8257, 0.9973, 0.5894], ["N", 0.6644, 0.1674, 0.5904], ["N", 0.831, 0.4978, 0.5898], ["N", 0.998, 0.8354, 0.5896], ["N", 0.0007, 0.3306, 0.5934], ["Ga", 0.164, 0.6656, 0.5487], ["Ga", 0.3325, 0.9981, 0.5475], ["Ga", 0.1635, 0.1666, 0.5487], ["Ga", 0.3295, 0.4983, 0.5482], ["Ga", 0.4994, 0.8337, 0.5478], ["Ga", 0.5011, 0.3321, 0.5471], ["Ga", 0.6687, 0.668, 0.547], ["Ga", 0.8328, 0.0008, 0.5482], ["Ga", 0.6675, 0.167, 0.5487], ["Ga", 0.8341, 0.4996, 0.5485], ["Ga", 0.0004, 0.8344, 0.5482], ["Ga", 0.0004, 0.3332, 0.5506], ["N", 0.0, 0.5, 0.5343], ["N", 0.1667, 0.8333, 0.5343], ["N", 0.0, 0.0, 0.5343], ["N", 0.1667, 0.3333, 0.5343], ["N", 0.3333, 0.6667, 0.5343], ["N", 0.3333, 0.1667, 0.5343], ["N", 0.5, 0.5, 0.5343], ["N", 0.6667, 0.8333, 0.5343], ["N", 0.5, 0.0, 0.5343], ["N", 0.6667, 0.3333, 0.5343], ["N", 0.8333, 0.6667, 0.5343], ["N", 0.8333, 0.1667, 0.5343], ["Ga", 0.0, 0.5, 0.4922], ["Ga", 0.1667, 0.8333, 0.4922], ["Ga", 0.0, 0.0, 0.4922], ["Ga", 0.1667, 0.3333, 0.4922], ["Ga", 0.3333, 0.6667, 0.4922], ["Ga", 0.3333, 0.1667, 0.4922], ["Ga", 0.5, 0.5, 0.4922], ["Ga", 0.6667, 0.8333, 0.4922], ["Ga", 0.5, 0.0, 0.4922], ["Ga", 0.6667, 0.3333, 0.4922], ["Ga", 0.8333, 0.6667, 0.4922], ["Ga", 0.8333, 0.1667, 0.4922], ["N", 0.1667, 0.6667, 0.4784], ["N", 0.3333, 1.0, 0.4784], ["N", 0.1667, 0.1667, 0.4784], ["N", 0.3333, 0.5, 0.4784], ["N", 0.5, 0.8333, 0.4784], ["N", 0.5, 0.3333, 0.4784], ["N", 0.6667, 0.6667, 0.4784], ["N", 0.8333, 1.0, 0.4784], ["N", 0.6667, 0.1667, 0.4784], ["N", 0.8333, 0.5, 0.4784], ["N", 0.0, 0.8333, 0.4784], ["N", 1.0, 0.3333, 0.4784], ["Ga", 0.1667, 0.6667, 0.4363], ["Ga", 0.3333, 1.0, 0.4363], ["Ga", 0.1667, 0.1667, 0.4363], ["Ga", 0.3333, 0.5, 0.4363], ["Ga", 0.5, 0.8333, 0.4363], ["Ga", 0.5, 0.3333, 0.4363], ["Ga", 0.6667, 0.6667, 0.4363], ["Ga", 0.8333, 1.0, 0.4363], ["Ga", 0.6667, 0.1667, 0.4363], ["Ga", 0.8333, 0.5, 0.4363], ["Ga", 0.0, 0.8333, 0.4363], ["Ga", 1.0, 0.3333, 0.4363], ["N", 0.0, 0.5, 0.4225], ["N", 0.1667, 0.8333, 0.4225], ["N", 0.0, 0.0, 0.4225], ["N", 0.1667, 0.3333, 0.4225], ["N", 0.3333, 0.6667, 0.4225], ["N", 0.3333, 0.1667, 0.4225], ["N", 0.5, 0.5, 0.4225], ["N", 0.6667, 0.8333, 0.4225], ["N", 0.5, 0.0, 0.4225], ["N", 0.6667, 0.3333, 0.4225], ["N", 0.8333, 0.6667, 0.4225], ["N", 0.8333, 0.1667, 0.4225], ["Ga", 0.0, 0.5, 0.3804], ["Ga", 0.1667, 0.8333, 0.3804], ["Ga", 0.0, 0.0, 0.3804], ["Ga", 0.1667, 0.3333, 0.3804], ["Ga", 0.3333, 0.6667, 0.3804], ["Ga", 0.3333, 0.1667, 0.3804], ["Ga", 0.5, 0.5, 0.3804], ["Ga", 0.6667, 0.8333, 0.3804], ["Ga", 0.5, 0.0, 0.3804], ["Ga", 0.6667, 0.3333, 0.3804], ["Ga", 0.8333, 0.6667, 0.3804], ["Ga", 0.8333, 0.1667, 0.3804], ["N", 0.1667, 0.6667, 0.3666], ["N", 0.3333, 1.0, 0.3666], ["N", 0.1667, 0.1667, 0.3666], ["N", 0.3333, 0.5, 0.3666], ["N", 0.5, 0.8333, 0.3666], ["N", 0.5, 0.3333, 0.3666], ["N", 0.6667, 0.6667, 0.3666], ["N", 0.8333, 1.0, 0.3666], ["N", 0.6667, 0.1667, 0.3666], ["N", 0.8333, 0.5, 0.3666], ["N", 0.0, 0.8333, 0.3666], ["N", 1.0, 0.3333, 0.3666], ["H", 0.3333, 1.0, 0.3446], ["H", 0.1667, 0.1667, 0.3446], ["H", 0.3333, 0.5, 0.3446], ["H", 0.5, 0.8333, 0.3446], ["H", 0.6667, 0.6667, 0.3446], ["H", 0.6667, 0.1667, 0.3446], ["H", 0.8333, 0.5, 0.3446], ["H", 0.0, 0.8333, 0.3446], ["H", 1.0, 0.3333, 0.3446], ["Ga", 0.0052, 0.5098, 0.0058], ["Ga", 0.1681, 0.827, 0.9999], ["Ga", 0.0067, 0.0044, 0.0053], ["Ga", 0.1678, 0.3319, 0.996], ["Ga", 0.3407, 0.6642, 0.0015], ["Ga", 0.3392, 0.1659, 0.0005], ["Ga", 0.4992, 0.4945, 0.9981], ["Ga", 0.6679, 0.839, 0.9956], ["Ga", 0.5061, 0.0069, 0.9982], ["Ga", 0.6819, 0.3447, 0.9985], ["Ga", 0.8309, 0.6763, 0.997], ["Ga", 0.8352, 0.1706, 0.0052], ["N", 0.1762, 0.6666, 0.0163], ["N", 0.3347, 0.9955, 0.0134], ["N", 0.1722, 0.1701, 0.0144], ["N", 0.333, 0.4934, 0.0139], ["N", 0.5059, 0.8392, 0.0128], ["N", 0.5084, 0.3334, 0.0134], ["N", 0.6629, 0.6704, 0.012], ["N", 0.8372, 0.003, 0.0133], ["N", 0.6719, 0.1734, 0.0145], ["N", 0.8418, 0.5164, 0.0145], ["N", 0.0029, 0.8355, 0.0133], ["N", 0.003, 0.3382, 0.0132], ["Ga", 0.1694, 0.6678, 0.0573], ["Ga", 0.3338, 0.9992, 0.0553], ["Ga", 0.169, 0.1688, 0.0562], ["Ga", 0.3335, 0.4986, 0.0552], ["Ga", 0.5014, 0.8347, 0.0549], ["Ga", 0.5013, 0.3341, 0.0551], ["Ga", 0.6651, 0.6669, 0.0543], ["Ga", 0.832, 0.9984, 0.0565], ["Ga", 0.6654, 0.1675, 0.0562], ["Ga", 0.8327, 0.5021, 0.0562], ["Ga", 0.9999, 0.8316, 0.0558], ["Ga", 0.0022, 0.3344, 0.0564], ["N", 0.0, 0.5, 0.0697], ["N", 0.1667, 0.8333, 0.0697], ["N", 0.0, 0.0, 0.0697], ["N", 0.1667, 0.3333, 0.0697], ["N", 0.3333, 0.6667, 0.0697], ["N", 0.3333, 0.1667, 0.0697], ["N", 0.5, 0.5, 0.0697], ["N", 0.6667, 0.8333, 0.0697], ["N", 0.5, 0.0, 0.0697], ["N", 0.6667, 0.3333, 0.0697], ["N", 0.8333, 0.6667, 0.0697], ["N", 0.8333, 0.1667, 0.0697], ["Ga", 0.0, 0.5, 0.1118], ["Ga", 0.1667, 0.8333, 0.1118], ["Ga", 0.0, 0.0, 0.1118], ["Ga", 0.1667, 0.3333, 0.1118], ["Ga", 0.3333, 0.6667, 0.1118], ["Ga", 0.3333, 0.1667, 0.1118], ["Ga", 0.5, 0.5, 0.1118], ["Ga", 0.6667, 0.8333, 0.1118], ["Ga", 0.5, 0.0, 0.1118], ["Ga", 0.6667, 0.3333, 0.1118], ["Ga", 0.8333, 0.6667, 0.1118], ["Ga", 0.8333, 0.1667, 0.1118], ["N", 0.1667, 0.6667, 0.1256], ["N", 0.3333, 1.0, 0.1256], ["N", 0.1667, 0.1667, 0.1256], ["N", 0.3333, 0.5, 0.1256], ["N", 0.5, 0.8333, 0.1256], ["N", 0.5, 0.3333, 0.1256], ["N", 0.6667, 0.6667, 0.1256], ["N", 0.8333, 1.0, 0.1256], ["N", 0.6667, 0.1667, 0.1256], ["N", 0.8333, 0.5, 0.1256], ["N", 0.0, 0.8333, 0.1256], ["N", 1.0, 0.3333, 0.1256], ["Ga", 0.1667, 0.6667, 0.1677], ["Ga", 0.3333, 1.0, 0.1677], ["Ga", 0.1667, 0.1667, 0.1677], ["Ga", 0.3333, 0.5, 0.1677], ["Ga", 0.5, 0.8333, 0.1677], ["Ga", 0.5, 0.3333, 0.1677], ["Ga", 0.6667, 0.6667, 0.1677], ["Ga", 0.8333, 1.0, 0.1677], ["Ga", 0.6667, 0.1667, 0.1677], ["Ga", 0.8333, 0.5, 0.1677], ["Ga", 0.0, 0.8333, 0.1677], ["Ga", 1.0, 0.3333, 0.1677], ["N", 0.0, 0.5, 0.1815], ["N", 0.1667, 0.8333, 0.1815], ["N", 0.0, 0.0, 0.1815], ["N", 0.1667, 0.3333, 0.1815], ["N", 0.3333, 0.6667, 0.1815], ["N", 0.3333, 0.1667, 0.1815], ["N", 0.5, 0.5, 0.1815], ["N", 0.6667, 0.8333, 0.1815], ["N", 0.5, 0.0, 0.1815], ["N", 0.6667, 0.3333, 0.1815], ["N", 0.8333, 0.6667, 0.1815], ["N", 0.8333, 0.1667, 0.1815], ["Ga", 0.0, 0.5, 0.2236], ["Ga", 0.1667, 0.8333, 0.2236], ["Ga", 0.0, 0.0, 0.2236], ["Ga", 0.1667, 0.3333, 0.2236], ["Ga", 0.3333, 0.6667, 0.2236], ["Ga", 0.3333, 0.1667, 0.2236], ["Ga", 0.5, 0.5, 0.2236], ["Ga", 0.6667, 0.8333, 0.2236], ["Ga", 0.5, 0.0, 0.2236], ["Ga", 0.6667, 0.3333, 0.2236], ["Ga", 0.8333, 0.6667, 0.2236], ["Ga", 0.8333, 0.1667, 0.2236], ["N", 0.1667, 0.6667, 0.2374], ["N", 0.3333, 1.0, 0.2374], ["N", 0.1667, 0.1667, 0.2374], ["N", 0.3333, 0.5, 0.2374], ["N", 0.5, 0.8333, 0.2374], ["N", 0.5, 0.3333, 0.2374], ["N", 0.6667, 0.6667, 0.2374], ["N", 0.8333, 1.0, 0.2374], ["N", 0.6667, 0.1667, 0.2374], ["N", 0.8333, 0.5, 0.2374], ["N", 0.0, 0.8333, 0.2374], ["N", 1.0, 0.3333, 0.2374], ["H", 0.3333, 1.0, 0.2594], ["H", 0.1667, 0.1667, 0.2594], ["H", 0.3333, 0.5, 0.2594], ["H", 0.5, 0.8333, 0.2594], ["H", 0.6667, 0.6667, 0.2594], ["H", 0.6667, 0.1667, 0.2594], ["H", 0.8333, 0.5, 0.2594], ["H", 0.0, 0.8333, 0.2594], ["H", 1.0, 0.3333, 0.2594], ["Hf", 0.2542, 0.726, 0.9344], ["Hf", 0.8271, 0.2452, 0.7961], ["O", 0.1285, 0.74, 0.965], ["Hf", 0.0047, 0.8558, 0.6699], ["N", 0.0732, 0.1837, 0.7289], ["Sr", 0.068, 0.6106, 0.8608], ["O", 0.5043, 0.7517, 0.7983], ["N", 0.2433, 0.3143, 0.9045], ["Sr", 0.9879, 0.3334, 0.6802], ["Sr", 0.8764, 0.0131, 0.8351], ["O", 0.2905, 0.7056, 0.7585], ["N", 0.5908, 0.7441, 0.7361], ["O", 0.5957, 0.6547, 0.8534], ["O", 0.6633, 0.3529, 0.6438], ["O", 0.6531, 0.5491, 0.6874], ["O", 0.6352, 0.7954, 0.6401], ["Hf", 0.8078, 0.8362, 0.9261], ["O", 0.2025, 0.064, 0.7815], ["O", 0.7663, 0.02, 0.7832], ["O", 0.3513, 0.4146, 0.7093], ["Hf", 0.8847, 0.6535, 0.7987], ["O", 0.1626, 0.8017, 0.9072], ["O", 0.1881, 0.8715, 0.8578], ["N", 0.6783, 0.6226, 0.7945], ["Hf", 0.0541, 0.3245, 0.9119], ["O", 0.8278, 0.2473, 0.7512], ["O", 0.554, 0.2135, 0.7925], ["O", 0.8387, 0.5738, 0.8393], ["O", 0.2168, 0.9112, 0.7417], ["N", 0.8645, 0.7367, 0.8939], ["Hf", 0.5203, 0.0709, 0.8277], ["O", 0.4153, 0.2303, 0.6845], ["Hf", 0.685, 0.8024, 0.7742], ["Sr", 0.5451, 0.276, 0.9323], ["Hf", 0.123, 0.7102, 0.727], ["N", 0.1551, 0.5304, 0.9192], ["N", 0.4628, 0.8918, 0.8534], ["O", 0.8006, 0.4402, 0.8888], ["O", 0.2837, 0.0865, 0.9027], ["N", 0.6808, 0.4859, 0.741], ["Hf", 0.3303, 0.8207, 0.6615], ["O", 0.5489, 0.0515, 0.9608], ["O", 0.1641, 0.8401, 0.6444], ["O", 0.7433, 0.3858, 0.9622], ["O", 0.3251, 0.1438, 0.9621], ["Sr", 0.2109, 0.4169, 0.7554], ["N", 0.1436, 0.2973, 0.957], ["Hf", 0.1435, 0.3666, 0.8366], ["O", 0.4908, 0.6226, 0.9085], ["Hf", 0.3914, 0.064, 0.7635], ["O", 0.8229, 0.7135, 0.959], ["N", 0.0198, 0.283, 0.8027], ["O", 0.5411, 0.8788, 0.684], ["O", 0.8561, 0.6791, 0.6414], ["Hf", 0.6416, 0.0117, 0.927], ["O", 0.8, 0.0872, 0.7007], ["O", 0.0461, 0.4989, 0.7302], ["Hf", 0.8666, 0.0877, 0.7396], ["Hf", 0.2227, 0.2188, 0.6872], ["Hf", 0.162, 0.941, 0.8179], ["O", 0.4732, 0.459, 0.9595], ["O", 0.5098, 0.0139, 0.7383], ["Hf", 0.8479, 0.4379, 0.7411], ["O", 0.411, 0.4344, 0.7852], ["O", 0.4677, 0.0004, 0.6416], ["N", 0.1878, 0.3039, 0.6515], ["N", 0.8836, 0.8927, 0.7483], ["N", 0.439, 0.8512, 0.9127], ["N", 0.0032, 0.336, 0.8697], ["O", 0.1124, 0.0567, 0.8544], ["O", 0.7846, 0.3701, 0.6992], ["O", 0.4339, 0.2532, 0.747], ["Hf", 0.4598, 0.8233, 0.7263], ["O", 0.8188, 0.8333, 0.689], ["Hf", 0.5125, 0.385, 0.7119], ["Sr", 0.6023, 0.1458, 0.681], ["O", 0.4162, 0.1299, 0.8525], ["Hf", 0.3045, 0.7429, 0.8005], ["Hf", 0.3491, 0.4967, 0.9346], ["O", 0.5857, 0.1246, 0.8981], ["Hf", 0.0733, 0.9128, 0.8886], ["N", 0.3552, 0.9475, 0.8006], ["Hf", 0.5754, 0.4042, 0.7781], ["Hf", 0.3439, 0.2549, 0.8719], ["Hf", 0.7857, 0.259, 0.8776], ["Hf", 0.7956, 0.6991, 0.7227], ["O", 0.104, 0.724, 0.8089], ["N", 0.2805, 0.7371, 0.7005], ["N", 0.0073, 0.9905, 0.9244], ["Hf", 0.0946, 0.0109, 0.7414], ["O", 0.8023, 0.1323, 0.6448], ["O", 0.9641, 0.4878, 0.6462], ["N", 0.7149, 0.9157, 0.8967], ["O", 0.9434, 0.6602, 0.7551], ["O", 0.8387, 0.2052, 0.9183], ["Sr", 0.9118, 0.5811, 0.9331], ["Hf", 0.8124, 0.514, 0.6671], ["Hf", 0.532, 0.7776, 0.8801], ["O", 0.9465, 0.9737, 0.6433], ["O", 0.3214, 0.6634, 0.6413], ["Hf", 0.3751, 0.9564, 0.8843], ["O", 0.3292, 0.3658, 0.8399], ["N", 0.1309, 0.0101, 0.6961], ["Hf", 0.1899, 0.1568, 0.9359], ["N", 0.2642, 0.5702, 0.8271], ["O", 0.351, 0.6507, 0.9625], ["N", 0.7343, 0.1769, 0.8365], ["O", 0.7023, 0.8987, 0.9577], ["O", 0.9552, 0.8547, 0.8121], ["Hf", 0.7603, 0.9513, 0.6667], ["Sr", 0.4704, 0.6161, 0.6741], ["Hf", 0.7184, 0.5679, 0.8703], ["O", 0.5347, 0.3914, 0.8841], ["O", 0.8179, 0.4312, 0.7872], ["N", 0.9533, 0.6845, 0.6985], ["Hf", 0.4637, 0.5699, 0.8179]]}, "definitions": "The barrier for holes is the channel's valence edge less the insulator's, and that for electrons is the insulator's conduction edge less the channel's. By our own rule, the glass's valence edge passes over one filled level for every 20 anions, which in oxides usually puts it 0.2 to 0.7 eV under the highest, and with nitrogen can put it further. Its conduction edge passes over up to as many empty levels that are spread over fewer than ten atoms.", "run_times": ["r²SCAN and HSE06 on the channel's crystal (4 atoms): 11 s on 16 vCPUs (Intel Xeon).", "melt, quench and vibrations of the glass with PET-MAD, 6 runs (103 atoms): 1,780 to 2,377 s each on 4 vCPUs (AMD EPYC).", "r²SCAN relaxation of the glass in the DFT code, 6 runs (103 atoms): 278 to 974 s each on 16 vCPUs (AMD EPYC, Intel Xeon).", "levels of the glass in the DFT code, once with HSE06 and twice with dielectric-dependent PBE0, 6 runs (103 atoms): 514 to 1,529 s each on 16 vCPUs (AMD EPYC, Intel Xeon).", "melt and quench of the insulator on the channel with PET-MAD, 10 runs (284 atoms): 1,105 to 1,804 s each on 16 vCPUs (AMD EPYC, Intel Xeon).", "r²SCAN relaxation of the stack in the DFT code, 10 runs (374 atoms): 519 to 930 s each on 16 vCPUs (AMD EPYC, Intel Xeon)."]}